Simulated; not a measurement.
{"formula": "Pd8Ga2Al", "space_group": "C2/m", "property": "optical response and colour of a metal", "method": {"name": "r²SCAN", "program": "dft", "known_error": "In our tests on 21 metals, its reflectance near 633 nm missed the measured one by 4 percentage points in the median, but by 19 to 28 in copper, TiN and AuAl₂, and in an earlier test by 38 in VN."}, "notes": ["The spectrum is that of independent particles, without local fields or spin–orbit coupling. The free electrons' damping isn't calculated, but taken as 0.1 eV. The transitions between bands are smeared by 0.1 eV, and their lifetimes, which would smooth peaks and dips, are left out.", "A reflectance is a flat surface's at normal incidence, and the colour is that of its mirror reflection in daylight. They and ε are means over polarisations. The film is free-standing and has that mean ε, and the sunlight is AM1.5G. The sphere is far smaller than the wavelength, and a value for a range is a mean over photon energy.", "The lowest plasmon is taken as the first energy at which ε₁ rises through zero with an ε₂ under 2, or under 5 if that zero is sharp."], "structure": {"cell": {"a": 13.739, "b": 4.089, "c": 6.076, "beta": 108.33}, "sites": [["Pd", "4i", 0.0987, 0, 0.4623], ["Pd", "4i", 0.1717, 0, 0.9366], ["Pd", "4i", 0.3335, 0, 0.761], ["Pd", "4i", 0.4667, 0, 0.2449], ["Ga", "4i", 0.2956, 0, 0.3309], ["Al", "2a", 0, 0, 0]], "relaxed_in": "r²SCAN", "starting_structure": "a calculated one from the Alexandria database"}, "values": {"unscreened_plasma_energy_of_free_electrons_eV": 4.99, "least_unscreened_plasma_energy_over_polarisations_eV": 4.83, "polarisation_of_plasmon_and_onset": "none, as they are those of the mean ε", "lowest_plasmon_eV": null, "interband_onset_eV": null, "reflectance_percent": {"450 nm": 53, "550 nm": 57, "633 nm": 60, "650 nm": 60}, "permittivity_at_633_nm": {"ε1": -6.4, "ε2": 17}, "interband_ε2": {"0.5 eV": 87, "0.75 eV": 41, "1 eV": 29, "1.25 eV": 25, "1.5 eV": 20, "2 eV": 16, "3 eV": 10, "5 eV": 5.9}, "plasmonic_quality_−ε1/ε2_at_633_nm": 0.38, "colour_CIELAB": {"L*": 80, "a*": 0, "b*": 4, "C*": 4}, "sunlight_absorbed_by_an_opaque_piece_percent": 35, "daylight_through_a_10_nm_film_percent": 28, "width_of_hyperbolic_range_eV": 0.0, "absorption_of_a_small_sphere_in_water_um2_per_um3": {"400 to 700 nm": 20, "700 to 1350 nm": 5.3}, "mean_interband_ε2_from_800_to_2500_nm": 35}, "ground_state": {"method": "r²SCAN", "program": "dft", "energy_above_hull_meV_per_atom": 44, "magnetic_order": "none"}, "notes_on_the_results": {"notes": ["The free electrons' plasma energy is 4.99 eV (5.3 at 17° from c, 4.9 at 36° from a and 4.8 along b). The mean ε₁ first rises through zero at 4.95 eV, but with an ε₂ of 5.9 that is too damped to count as a plasmon. The mean ε has no plasmon up to 24 eV.", "The mean ε₂ of the transitions between bands is already over 1 at 0.3 eV, the lowest energy that is looked at, so no onset is given.", "At 633 nm, depending on the polarisation, the reflectance runs from 58 to 62%, a contrast of 3 points by the unrounded values.", "The absorption of a small sphere of it in water has no strong, clear peak between 0.5 and 5 eV, but rises to 67 μm² per μm³ by 5 eV. The sphere's plasmon needs ε₁ near −3.5 and a small ε₂.", "From 4.51 eV to 6.64 eV, ε₁ is negative for one polarisation and positive for another. But to count as hyperbolic it has to be larger in size than ε₂ in both, and no such range is 0.05 eV wide. Within that stretch it comes nearest at 5.56 eV, where ε is −0.77 + 5.2i at 46° from c and 0.28 + 5.3i at 28° from a."]}, "run_times": {"this_property": ["r²SCAN single point with independent-particle optics (11 atoms, 432 k-points, 179 bands, k·p interpolation between the k-points): 1.9 min on 16 vCPUs (Intel Xeon)."]}}